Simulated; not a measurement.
{"material": "In₀.₂₅Ga₀.₇₅N/Al₀.₆₈₇₅Ga₀.₃₁₂₅N on GaN(0001)", "family": "junctions of wurtzite nitrides and oxides", "design": {"substrate": "GaN", "face": "0001", "first": "In0.25Ga0.75N", "second": "Al0.6875Ga0.3125N"}, "junction": "In₀.₂₅Ga₀.₇₅N/Al₀.₆₈₇₅Ga₀.₃₁₂₅N on GaN(0001)", "substrate": "GaN", "face": "0001", "method": "VASP. Each layer is strained to the substrate's lattice and relaxed in r²SCAN+rVV10. Its band edges are HSE06's, plus the shift that spin–orbit coupling gives the valence edge in r²SCAN. A superlattice of the two, relaxed in r²SCAN, lines them up. An alloy's conduction edge is the centre of its lowest unfolded valley.", "check_against_measurements": {"summary": "Against ten measured wurtzite junctions, all with GaN or ZnO as one side, changes in the barrier for holes were worse than predicting none. That comes from ScAlN on GaN, which missed a second-hand value (Jin et al., 2020, as quoted by Lonergan et al., 2026) by 0.79 eV. Our DFT code gives the same barrier within 0.01, and the cause is unchecked. Scandium was left out of these rules after that was seen. The other nine missed by 0.07 on average, where their measured barriers average only 0.11 and none is over 0.25, so they miss the bar too. Of four barriers for electrons, two came out at about half the measured value, and one at over twice it. Larger barriers are unchecked, and the gaps weren't scored.", "properties": {"barrier for electrons": {"bar": "missed, with only four measured junctions against the six needed, which were 0.18 eV off on barriers that average 0.33", "least_change_taken_as_resolved": "0.35 eV"}, "barrier for holes": {"bar": "missed, with an error in a change of 0.25 eV, or 0.09 without one junction with scandium, where predicting no change has 0.17 and the bar is half of that", "least_change_taken_as_resolved": "0.35 eV"}}, "failed": {"barrier for holes, counting one junction with scandium, which was then left out of the family": "an error in a change of 0.25 eV, against a bar of 0.09 and 0.17 for predicting no change"}}, "limits": "The atoms are at rest and the interfaces abrupt. Each layer is taken as coherent and uniform, whether or not it could be grown so. This method's gaps are mostly too small, by up to about 0.3 eV in cubic III–V compounds, 0.5 in cubic II–VI ones and 0.9 in ZnO, so it can close a narrow gap that is really open. On this polar face the layers' polarisation gives them fields. The barriers are the steps at the interfaces, without those. An alloy's small cell can split its top valence bands without any strain, which lifts its valence edge. The small cell also mixes the valleys, so the conduction edge can lie 0.3 eV above the cell's lowest level, and is then uncertain by about 0.1. The line-up is the mean over two cuts of the alloy's cell, of which the first is shown.", "definition": "A barrier is the step in energy that a carrier meets in passing from the first layer into the second, as the mean of the superlattice's two interfaces. For electrons it is the second layer's conduction edge less the first's, and for holes the first layer's valence edge less the second's.", "barriers_eV": {"HSE06": {"electrons": 1.481, "holes": 0.676}, "HSE06 with spin–orbit coupling": {"electrons": 1.481, "holes": 0.671}}, "alignment_as_calculated": "of type I, with both carriers in the first layer", "fields_along_0001_in_the_superlattices_layers_MV_per_cm": [-5.8, 6.8], "first_layer": {"material": "In0.25Ga0.75N", "cell": "one special quasirandom structure of 32 atoms", "unstrained_a_by_Vegards_law_A": 3.272, "mean_strain_in_plane_percent": -2.75, "strain_along_growth_axis_percent": 1.76, "mean_tensile_stress_in_plane_GPa": -11.3, "mean_bond_lengths_A": {"Ga–N": 1.941, "In–N": 2.091}, "band_gap_eV": {"HSE06": 2.291, "HSE06 with spin–orbit coupling": 2.295}, "HSE06_valleys_above_conduction_edge_eV": {"Γ": [0.0], "U": [2.46, 2.48, 2.5], "K": [3.32], "M": [3.79, 3.77, 3.75]}, "r2SCAN_splitting_of_top_two_valence_bands_by_strain_and_the_cells_low_symmetry_eV": 0.06, "structure_before_relaxing": {"cell_A": [[6.364, 0.0, 0.0], [-3.182, 5.511, 0.0], [0.0, 0.0, 10.807]], "symbols": ["In", "N", "Ga", "N", "Ga", "N", "Ga", "N", "Ga", "N", "In", "N", "Ga", "N", "Ga", "N", "Ga", "N", "Ga", "N", "In", "N", "Ga", "N", "Ga", "N", "Ga", "N", "In", "N", "Ga", "N"], "positions_A": [[0.0, 1.837, 1.351], [0.0, 1.837, 3.377], [1.591, 0.919, 4.053], [1.591, 0.919, 0.675], [0.0, 1.837, 6.755], [0.0, 1.837, 8.781], [1.591, 0.919, 9.456], [1.591, 0.919, 6.079], [-1.591, 4.593, 1.351], [-1.591, 4.593, 3.377], [0.0, 3.674, 4.053], [0.0, 3.674, 0.675], [-1.591, 4.593, 6.755], [-1.591, 4.593, 8.781], [0.0, 3.674, 9.456], [0.0, 3.674, 6.079], [3.182, 1.837, 1.351], [3.182, 1.837, 3.377], [4.773, 0.919, 4.053], [4.773, 0.919, 0.675], [3.182, 1.837, 6.755], [3.182, 1.837, 8.781], [4.773, 0.919, 9.456], [4.773, 0.919, 6.079], [1.591, 4.593, 1.351], [1.591, 4.593, 3.377], [3.182, 3.674, 4.053], [3.182, 3.674, 0.675], [1.591, 4.593, 6.755], [1.591, 4.593, 8.781], [3.182, 3.674, 9.456], [3.182, 3.674, 6.079]]}, "structure_after_relaxing": {"cell_A": [[6.364, 0.0, 0.0], [-3.182, 5.511, 0.0], [0.0, 0.0, 10.816]], "symbols": ["In", "N", "Ga", "N", "Ga", "N", "Ga", "N", "Ga", "N", "In", "N", "Ga", "N", "Ga", "N", "Ga", "N", "Ga", "N", "In", "N", "Ga", "N", "Ga", "N", "Ga", "N", "In", "N", "Ga", "N"], "positions_A": [[0.011, 1.839, 1.371], [0.015, 1.752, 3.454], [1.587, 0.896, 4.066], [1.681, 0.868, 0.589], [-0.005, 1.801, 6.788], [-0.013, 1.817, 8.795], [1.587, 0.901, 9.476], [1.512, 0.854, 6.037], [-1.591, 4.611, 1.321], [-1.661, 4.658, 3.257], [-0.009, 3.709, 4.134], [-0.014, 3.78, 0.599], [-1.618, 4.591, 6.794], [-1.625, 4.585, 8.777], [-0.028, 3.674, 9.468], [-0.079, 3.624, 6.241], [3.17, 1.821, 1.355], [3.172, 1.826, 3.349], [4.78, 0.911, 4.021], [4.679, 0.882, 0.64], [3.192, 1.852, 6.786], [3.179, 1.849, 8.911], [4.761, 0.922, 9.535], [4.866, 0.959, 5.95], [1.581, 4.603, 1.314], [1.665, 4.644, 3.268], [3.195, 3.693, 3.955], [3.185, 3.666, 0.703], [1.65, 4.601, 6.854], [1.603, 4.588, 8.963], [3.192, 3.671, 9.57], [3.291, 3.734, 5.893]]}}, "second_layer": {"material": "Al0.6875Ga0.3125N", "cell": "one special quasirandom structure of 32 atoms", "unstrained_a_by_Vegards_law_A": 3.127, "mean_strain_in_plane_percent": 1.76, "strain_along_growth_axis_percent": -0.78, "mean_tensile_stress_in_plane_GPa": 8.1, "mean_bond_lengths_A": {"Al–N": 1.91, "Ga–N": 1.959}, "band_gap_eV": {"HSE06": 4.448, "HSE06 with spin–orbit coupling": 4.447}, "HSE06_valleys_above_conduction_edge_eV": {"Γ": [0.0], "U": [1.41, 1.42, 1.42], "K": [1.91], "M": [2.0, 2.0, 2.01]}, "r2SCAN_splitting_of_top_two_valence_bands_by_strain_and_the_cells_low_symmetry_eV": 0.173, "structure_before_relaxing": {"cell_A": [[6.364, 0.0, 0.0], [-3.182, 5.511, 0.0], [0.0, 0.0, 9.967]], "symbols": ["Al", "N", "Al", "N", "Al", "N", "Ga", "N", "Al", "N", "Al", "N", "Al", "N", "Ga", "N", "Al", "N", "Ga", "N", "Al", "N", "Ga", "N", "Ga", "N", "Al", "N", "Al", "N", "Al", "N"], "positions_A": [[0.0, 1.837, 1.246], [0.0, 1.837, 3.115], [1.591, 0.919, 3.738], [1.591, 0.919, 0.623], [0.0, 1.837, 6.229], [0.0, 1.837, 8.098], [1.591, 0.919, 8.721], [1.591, 0.919, 5.607], [-1.591, 4.593, 1.246], [-1.591, 4.593, 3.115], [0.0, 3.674, 3.738], [0.0, 3.674, 0.623], [-1.591, 4.593, 6.229], [-1.591, 4.593, 8.098], [0.0, 3.674, 8.721], [0.0, 3.674, 5.607], [3.182, 1.837, 1.246], [3.182, 1.837, 3.115], [4.773, 0.919, 3.738], [4.773, 0.919, 0.623], [3.182, 1.837, 6.229], [3.182, 1.837, 8.098], [4.773, 0.919, 8.721], [4.773, 0.919, 5.607], [1.591, 4.593, 1.246], [1.591, 4.593, 3.115], [3.182, 3.674, 3.738], [3.182, 3.674, 0.623], [1.591, 4.593, 6.229], [1.591, 4.593, 8.098], [3.182, 3.674, 8.721], [3.182, 3.674, 5.607]]}, "structure_after_relaxing": {"cell_A": [[6.364, 0.0, 0.0], [-3.182, 5.511, 0.0], [0.0, 0.0, 9.993]], "symbols": ["Al", "N", "Al", "N", "Al", "N", "Ga", "N", "Al", "N", "Al", "N", "Al", "N", "Ga", "N", "Al", "N", "Ga", "N", "Al", "N", "Ga", "N", "Ga", "N", "Al", "N", "Al", "N", "Al", "N"], "positions_A": [[0.004, 1.838, 1.248], [0.035, 1.859, 3.147], [1.593, 0.918, 3.724], [1.591, 0.915, 0.702], [0.007, 1.839, 6.196], [0.006, 1.837, 8.085], [1.591, 0.915, 8.723], [1.594, 0.917, 5.628], [-1.595, 4.59, 1.248], [-1.594, 4.591, 3.158], [-0.006, 3.674, 3.734], [-0.038, 3.655, 0.682], [-1.594, 4.593, 6.197], [-1.627, 4.575, 8.096], [-0.005, 3.675, 8.713], [-0.002, 3.676, 5.637], [3.179, 1.844, 1.236], [3.146, 1.863, 3.136], [4.77, 0.925, 3.737], [4.774, 0.959, 0.686], [3.175, 1.842, 6.21], [3.176, 1.878, 8.107], [4.773, 0.921, 8.711], [4.77, 0.919, 5.693], [1.598, 4.586, 1.238], [1.593, 4.552, 3.193], [3.187, 3.672, 3.738], [3.223, 3.655, 0.626], [1.593, 4.585, 6.208], [1.626, 4.57, 8.112], [3.186, 3.674, 8.714], [3.184, 3.672, 5.634]]}}, "superlattice_before_relaxing": {"cell_A": [[6.364, 0.0, 0.0], [-3.182, 5.511, 0.0], [0.0, 0.0, 31.213]], "symbols": ["In", "N", "Ga", "N", "Ga", "N", "Ga", "N", "Ga", "N", "In", "N", "Ga", "N", "Ga", "N", "Ga", "N", "Ga", "N", "In", "N", "Ga", "N", "Ga", "N", "Ga", "N", "In", "N", "Ga", "N", "In", "N", "Ga", "N", "Ga", "N", "In", "N", "Ga", "N", "Ga", "N", "Ga", "N", "Ga", "N", "Al", "N", "Al", "N", "Al", "N", "Ga", "N", "Al", "N", "Al", "N", "Al", "N", "Ga", "N", "Al", "N", "Ga", "N", "Al", "N", "Ga", "N", "Ga", "N", "Al", "N", "Al", "N", "Al", "N", "Al", "N", "Al", "N", "Al", "N", "Al", "N", "Al", "N", "Ga", "N", "Ga", "N", "Al", "N"], "positions_A": [[0.011, 1.839, 1.371], [0.015, 1.752, 3.454], [1.587, 0.896, 4.066], [1.681, 0.868, 0.589], [-0.005, 1.801, 6.788], [-0.013, 1.817, 8.795], [1.587, 0.901, 9.476], [1.512, 0.854, 6.037], [-1.591, 4.611, 1.321], [-1.661, 4.658, 3.257], [-0.009, 3.709, 4.134], [-0.014, 3.78, 0.599], [-1.618, 4.591, 6.794], [-1.625, 4.585, 8.777], [-0.028, 3.674, 9.468], [-0.079, 3.624, 6.241], [3.17, 1.821, 1.355], [3.172, 1.826, 3.349], [4.78, 0.911, 4.021], [4.679, 0.882, 0.64], [3.192, 1.852, 6.786], [3.179, 1.849, 8.911], [4.761, 0.922, 9.535], [4.866, 0.959, 5.95], [1.581, 4.603, 1.314], [1.665, 4.644, 3.268], [3.195, 3.693, 3.955], [3.185, 3.666, 0.703], [1.65, 4.601, 6.854], [1.603, 4.588, 8.963], [3.192, 3.671, 9.57], [3.291, 3.734, 5.893], [0.011, 1.839, 12.187], [0.015, 1.752, 14.27], [1.587, 0.896, 14.882], [1.681, 0.868, 11.405], [-1.591, 4.611, 12.136], [-1.661, 4.658, 14.072], [-0.009, 3.709, 14.949], [-0.014, 3.78, 11.415], [3.17, 1.821, 12.17], [3.172, 1.826, 14.164], [4.78, 0.911, 14.837], [4.679, 0.882, 11.455], [1.581, 4.603, 12.129], [1.665, 4.644, 14.083], [3.195, 3.693, 14.771], [3.185, 3.666, 11.519], [0.004, 1.838, 17.472], [0.035, 1.859, 19.37], [1.593, 0.918, 19.947], [1.591, 0.915, 16.926], [0.007, 1.839, 22.419], [0.006, 1.837, 24.308], [1.591, 0.915, 24.946], [1.594, 0.917, 21.852], [-1.595, 4.59, 17.471], [-1.594, 4.591, 19.381], [-0.006, 3.674, 19.958], [-0.038, 3.655, 16.905], [-1.594, 4.593, 22.42], [-1.627, 4.575, 24.319], [-0.005, 3.675, 24.936], [-0.002, 3.676, 21.86], [3.179, 1.844, 17.46], [3.146, 1.863, 19.36], [4.77, 0.925, 19.96], [4.774, 0.959, 16.909], [3.175, 1.842, 22.434], [3.176, 1.878, 24.33], [4.773, 0.921, 24.934], [4.77, 0.919, 21.917], [1.598, 4.586, 17.461], [1.593, 4.552, 19.416], [3.187, 3.672, 19.961], [3.223, 3.655, 16.85], [1.593, 4.585, 22.431], [1.626, 4.57, 24.335], [3.186, 3.674, 24.937], [3.184, 3.672, 21.858], [0.004, 1.838, 27.465], [0.035, 1.859, 29.363], [1.593, 0.918, 29.94], [1.591, 0.915, 26.919], [-1.595, 4.59, 27.464], [-1.594, 4.591, 29.374], [-0.006, 3.674, 29.951], [-0.038, 3.655, 26.898], [3.179, 1.844, 27.453], [3.146, 1.863, 29.353], [4.77, 0.925, 29.953], [4.774, 0.959, 26.902], [1.598, 4.586, 27.454], [1.593, 4.552, 29.409], [3.187, 3.672, 29.955], [3.223, 3.655, 26.843]]}, "superlattice_after_relaxing": {"cell_A": [[6.364, 0.0, 0.0], [-3.182, 5.511, 0.0], [0.0, 0.0, 31.213]], "symbols": ["In", "N", "Ga", "N", "Ga", "N", "Ga", "N", "Ga", "N", "In", "N", "Ga", "N", "Ga", "N", "Ga", "N", "Ga", "N", "In", "N", "Ga", "N", "Ga", "N", "Ga", "N", "In", "N", "Ga", "N", "In", "N", "Ga", "N", "Ga", "N", "In", "N", "Ga", "N", "Ga", "N", "Ga", "N", "Ga", "N", "Al", "N", "Al", "N", "Al", "N", "Ga", "N", "Al", "N", "Al", "N", "Al", "N", "Ga", "N", "Al", "N", "Ga", "N", "Al", "N", "Ga", "N", "Ga", "N", "Al", "N", "Al", "N", "Al", "N", "Al", "N", "Al", "N", "Al", "N", "Al", "N", "Al", "N", "Ga", "N", "Ga", "N", "Al", "N"], "positions_A": [[0.029, 1.847, 1.363], [0.021, 1.759, 3.459], [1.592, 0.902, 4.064], [1.704, 0.881, 0.593], [-0.001, 1.807, 6.785], [-0.013, 1.819, 8.808], [1.585, 0.901, 9.476], [1.513, 0.857, 6.049], [-1.584, 4.62, 1.312], [-1.66, 4.665, 3.263], [-0.006, 3.716, 4.125], [0.007, 3.796, 0.624], [-1.615, 4.595, 6.795], [-1.623, 4.586, 8.791], [-0.029, 3.674, 9.472], [-0.078, 3.627, 6.245], [3.179, 1.838, 1.364], [3.178, 1.836, 3.369], [4.787, 0.921, 4.02], [4.684, 0.886, 0.677], [3.194, 1.854, 6.782], [3.177, 1.847, 8.919], [4.76, 0.922, 9.528], [4.87, 0.965, 5.96], [1.601, 4.607, 1.332], [1.677, 4.65, 3.292], [3.203, 3.7, 3.963], [3.192, 3.673, 0.676], [1.648, 4.605, 6.849], [1.599, 4.587, 8.971], [3.19, 3.671, 9.562], [3.295, 3.739, 5.911], [0.001, 1.826, 12.191], [-0.005, 1.732, 14.295], [1.594, 0.9, 14.875], [1.675, 0.863, 11.418], [-1.604, 4.605, 12.138], [-1.692, 4.656, 14.089], [-0.011, 3.714, 14.887], [-0.02, 3.774, 11.44], [3.167, 1.821, 12.161], [3.168, 1.828, 14.163], [4.752, 0.904, 14.861], [4.672, 0.877, 11.458], [1.583, 4.602, 12.123], [1.674, 4.65, 14.09], [3.176, 3.68, 14.803], [3.179, 3.663, 11.521], [-0.004, 1.812, 17.453], [0.029, 1.836, 19.345], [1.587, 0.913, 19.947], [1.592, 0.898, 16.861], [0.005, 1.837, 22.421], [0.007, 1.836, 24.299], [1.591, 0.914, 24.956], [1.594, 0.915, 21.838], [-1.613, 4.59, 17.48], [-1.612, 4.589, 19.372], [-0.013, 3.662, 19.935], [-0.046, 3.651, 17.003], [-1.593, 4.587, 22.418], [-1.624, 4.574, 24.307], [-0.003, 3.672, 24.946], [-0.005, 3.669, 21.834], [3.172, 1.833, 17.427], [3.139, 1.856, 19.324], [4.763, 0.92, 19.964], [4.758, 0.943, 16.842], [3.173, 1.836, 22.441], [3.178, 1.874, 24.325], [4.776, 0.919, 24.944], [4.766, 0.916, 21.906], [1.605, 4.586, 17.472], [1.596, 4.548, 19.41], [3.181, 3.662, 19.966], [3.216, 3.649, 16.8], [1.589, 4.578, 22.429], [1.625, 4.568, 24.322], [3.188, 3.674, 24.933], [3.182, 3.663, 21.848], [0.007, 1.842, 27.487], [0.04, 1.868, 29.383], [1.617, 0.92, 29.935], [1.593, 0.919, 26.917], [-1.596, 4.59, 27.469], [-1.595, 4.594, 29.364], [0.0, 3.699, 29.959], [-0.033, 3.656, 26.896], [3.185, 1.853, 27.453], [3.153, 1.88, 29.336], [4.757, 0.928, 29.963], [4.781, 0.962, 26.9], [1.608, 4.587, 27.465], [1.607, 4.556, 29.405], [3.194, 3.675, 29.982], [3.227, 3.658, 26.824]]}, "run_times": ["r²SCAN+rVV10 relaxation of a strained layer in VASP, 2 runs (32 atoms): 817 to 1,877 s each on 16 vCPUs (AMD EPYC, Intel Xeon).", "r²SCAN and HSE06 levels of a strained layer in VASP, 2 runs (32 atoms): 1,006 to 3,536 s each on 16 vCPUs (AMD EPYC, Intel Xeon).", "r²SCAN levels of a strained layer, without and with spin–orbit coupling, in VASP, 2 runs (32 atoms): 559 to 1,891 s each on 16 vCPUs (AMD EPYC, Intel Xeon).", "r²SCAN relaxation of the superlattice in VASP, 2 runs (96 atoms): 2,299 to 3,751 s each on 60 vCPUs (Intel Xeon)."]}